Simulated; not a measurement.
{"material": "GaSe-type Ga₂SSe (S–Ga–Ga–Se from the bottom) on HfS₂, antiparallel", "series": ["One layer on HfS₂, antiparallel, on a common lattice: the upper layer changes", "GaSe-type Ga₂SSe (S–Ga–Ga–Se from the bottom) on one layer, antiparallel, on a common lattice: the lower layer changes"], "method": "Plane-wave PAW DFT in VASP, with static nuclei and a dipole correction, for a free-standing stack. It's relaxed in r²SCAN+rVV10 at 480 eV and 12×12 k-points, and again in each of rev-vdW-DF2, optB86b-vdW and LDA, on that method's own lattice. The layers are strained to one lattice, at which their tensions cancel, so there is no moiré. HSE06-D3(BJ) gives single points on the r²SCAN+rVV10 structures, at 350 eV and 9×9 k-points. Levels are generalised Kohn–Sham ones, on the mesh and the lines of symmetry, or for HSE06 on its mesh and at the main method's edges and valleys. Spin–orbit coupling is left out unless it's named, and starts with spin were tried in r²SCAN+rVV10. Each layer's type of structure is assumed, and it may never have been made in that form. The whole upper layer is shifted along the cell's long diagonal, and at each shift only its mean place in the plane is held. Each stacking keeps its symmetry, which in the hollows is threefold. Barriers and stresses are read from a Fourier series through those energies and slopes. Real bilayers switch by moving their walls, so the barrier gives no coercive field. The FFT grids are set by hand, so that compared runs share them, and VASP warns wherever one is under its accurate size.", "definitions": "In the eclipsed stacking the facing anions lie over each other, and the hollow ones are a third and two thirds of the cell's long diagonal from it. A stacking's letters are its planes' sites from the bottom, with capitals for the anions and a space between layers. Two layers are parallel if the sites run the same way from the first plane of each to its second. The binding energy is against the layers alone on the same lattice, per area of one interface, and a spacing is between the facing planes of atoms. The potential's step is the electrostatic potential in the vacuum above less that below, and so is positive where the dipole points up. An electron's vacuum level is that much higher below than above. The polarisation is the dipole per area, which is ε₀ times the step. The moved electrons are those that cross the middle of a gap as the layers are put together.", "known_errors": ["Against measurements, r²SCAN+rVV10's mean absolute error, as a share of their mean, is 16% for the steps of BN's and four dichalcogenides' parallel stacks of 2 to 6 layers (chiefly Wang et al., arXiv:2108.07659, and Cao et al., arXiv:2407.20303; 14 values, mostly too low; 18% in changes between like cases, with 13 of 16 the right way; mark met); 2.8% for a BN bilayer's steps up to 1.7 GPa (arXiv:2609.30491; 5 values, mostly too high; 13% in changes between like cases, with 10 of 10 the right way; mark met); 6% for the splittings at K between the layers of WSe₂ (2 values; 36% in changes between like cases, with 1 of 1 the right way; mark met); 7% for bilayers' shear modes (10 values, mostly too low; 29% in changes between like cases, with 4 of 4 the right way; mark met); 6% for their breathing modes (7 values, mostly too low; 48% in changes between like cases, with 5 of 5 the right way; mark met); 51% for a shear wall's width in WS₂ (Weston et al., arXiv:1911.12664, who don't define it; 1 value, too high; mark missed); 0.3% for hexagonal layers' lattice constants, against their bulk crystals' (11 values, mostly too high; 2.2% in changes between like cases, with 53 of 53 the right way; mark met); 1.6% for the distances between layers' middles, against their bulk crystals' (13 values, mostly too high; 3.4% in changes between like cases, with 67 of 67 the right way; mark met). The marks are our own, and were set beforehand.", "Barriers and binding energies weren't checked against measurements. In an early sample of these bilayers, the bridge's energy differs from the RPA's by 6% (40 cases, and 30% at worst) in r²SCAN+rVV10, and by 77% (40 cases, mostly above, and 124% at worst) in HSE06-D3(BJ). Neither the RPA nor HSE06-D3(BJ) has its own spacings, on which that energy depends steeply.", "The LDA has no long-range dispersion. Its binding energies in an early sample of bilayers differ from r²SCAN+rVV10's by 34% (144 cases, mostly below, and 50% at worst).", "In an early sample, Quantum ESPRESSO differs from VASP by 7% (47 cases, mostly below, and at worst −9.9 against +1.9 mV) in the step, and 11% (56 cases, mostly below, and 18% at worst) in the bridge's energy. Each such percentage is the sum of the differences' sizes over the sum of the values'. A later case can differ by more than the sample's worst.", "A Janus layer's own step differs between the codes through Quantum ESPRESSO's potentials, which were made for PBE. In one MoSSe layer its step is 11% under VASP's with PseudoDojo's and 5% over with SG15's, while harder potentials move VASP's by under 2%.", "Band edges and gaps weren't checked against measurements. These methods' gaps, HSE06's included, are usually under a free layer's quasiparticle gap."], "layers_from_the_bottom": [{"layer": "HfS₂", "structure": "octahedral (T)", "r²SCAN+rVV10": {"own_lattice_constant_A": 3.627, "strain_percent": 0.52, "size_of_its_own_step_V": 0.0}}, {"layer": "GaSe-type Ga₂SSe (S–Ga–Ga–Se from the bottom)", "structure": "of GaSe's type", "r²SCAN+rVV10": {"own_lattice_constant_A": 3.664, "strain_percent": -0.5, "size_of_its_own_step_V": 0.215}}], "symmetry": "The two hollow stackings aren't related by symmetry, so they can differ in energy, and their dipoles needn't be opposite.", "lattice_constant_A": {"r²SCAN+rVV10": 3.646, "rev-vdW-DF2": 3.654, "optB86b-vdW": 3.648, "LDA": 3.593}, "binding_energy_in_the_lower_hollow_meV_per_A2": {"r²SCAN+rVV10": 16.01, "LDA": 10.22}, "stackings": {"first hollow": {"sites": "AbC AccA", "spacing_A": {"r²SCAN+rVV10": 3.111, "rev-vdW-DF2": 3.042, "optB86b-vdW": 3.043, "LDA": 2.911}, "potential's_step_mV": {"r²SCAN+rVV10": 224.0, "rev-vdW-DF2": 260.7, "optB86b-vdW": 261.9, "LDA": 243.8, "HSE06-D3(BJ)": 199.3}, "upward_force_left_on_the_upper_layer_eV_per_A_per_cell": {"HSE06-D3(BJ)": -0.08}, "electrons_moved_up_1e12_per_cm2": {"r²SCAN+rVV10": [-0.5]}, "shear_mode_of_rigid_layers_per_cm": {"r²SCAN+rVV10": 15.0, "rev-vdW-DF2": 15.1, "optB86b-vdW": 15.1, "LDA": 16.0}, "breathing_mode_of_rigid_layers_per_cm": {"r²SCAN+rVV10": 29.6, "rev-vdW-DF2": 30.4, "optB86b-vdW": 30.5, "LDA": 31.8}, "gap_eV": {"r²SCAN+rVV10": 1.208, "rev-vdW-DF2": 0.969, "rev-vdW-DF2 with spin–orbit coupling": 0.891, "optB86b-vdW": 0.976, "LDA": 0.798, "HSE06": 1.663}, "valence_and_conduction_edges_against_the_vacuum_above_eV": {"r²SCAN+rVV10": [-6.084, -4.877], "rev-vdW-DF2": [-6.017, -5.048], "rev-vdW-DF2 with spin–orbit coupling": [-5.94, -5.049], "optB86b-vdW": [-5.988, -5.012], "LDA": [-5.978, -5.181], "HSE06": [-6.379, -4.716]}, "their_places": {"r²SCAN+rVV10": ["0.17 of the way from Γ to K, with 12% and 88% on the layers from the bottom", "M, with 99% and 1% on the layers from the bottom"], "rev-vdW-DF2 with spin–orbit coupling": ["Γ, with 0% and 100% on the layers from the bottom", "M, with 99% and 1% on the layers from the bottom"], "HSE06": ["0.17 of the way from Γ to K, with 11% and 89% on the layers from the bottom", "M, with 100% and 0% on the layers from the bottom"]}}, "second hollow": {"sites": "AbC BaaB", "energy_over_the_first_hollow_meV_per_cell": {"r²SCAN+rVV10": 9.7, "optB86b-vdW": 9.88, "LDA": 16.37, "HSE06-D3(BJ)": 10.25}, "spacing_A": {"r²SCAN+rVV10": 3.155, "rev-vdW-DF2": 3.092, "optB86b-vdW": 3.098, "LDA": 2.985}, "potential's_step_mV": {"r²SCAN+rVV10": 188.2, "rev-vdW-DF2": 210.0, "optB86b-vdW": 212.7, "LDA": 168.7, "HSE06-D3(BJ)": 175.2}, "upward_force_left_on_the_upper_layer_eV_per_A_per_cell": {"HSE06-D3(BJ)": -0.08}, "electrons_moved_up_1e12_per_cm2": {"r²SCAN+rVV10": [0.72]}, "shear_mode_of_rigid_layers_per_cm": {"r²SCAN+rVV10": 12.7, "rev-vdW-DF2": 12.6, "optB86b-vdW": 12.7, "LDA": 11.9}, "breathing_mode_of_rigid_layers_per_cm": {"r²SCAN+rVV10": 28.1, "rev-vdW-DF2": 28.5, "optB86b-vdW": 28.5, "LDA": 28.2}, "gap_eV": {"r²SCAN+rVV10": 1.186, "rev-vdW-DF2": 0.937, "rev-vdW-DF2 with spin–orbit coupling": 0.845, "optB86b-vdW": 0.947, "LDA": 0.758, "HSE06": 1.654}, "valence_and_conduction_edges_against_the_vacuum_above_eV": {"r²SCAN+rVV10": [-6.093, -4.907], "rev-vdW-DF2": [-6.03, -5.092], "rev-vdW-DF2 with spin–orbit coupling": [-5.939, -5.094], "optB86b-vdW": [-6.001, -5.054], "LDA": [-6.003, -5.245], "HSE06": [-6.388, -4.734]}, "their_places": {"r²SCAN+rVV10": ["0.17 of the way from Γ to K, with 11% and 89% on the layers from the bottom", "M, with 99% and 1% on the layers from the bottom"], "rev-vdW-DF2 with spin–orbit coupling": ["Γ, with 0% and 100% on the layers from the bottom", "M, with 99% and 1% on the layers from the bottom"], "HSE06": ["0.17 of the way from Γ to K, with 11% and 89% on the layers from the bottom", "M, with 100% and 0% on the layers from the bottom"]}}, "bridge": {"sites": "midway between the hollows", "energy_over_the_first_hollow_meV_per_cell": {"r²SCAN+rVV10": 17.75, "LDA": 20.44, "HSE06-D3(BJ)": 23.94}, "spacing_A": {"r²SCAN+rVV10": 3.231, "LDA": 3.05}, "potential's_step_mV": {"r²SCAN+rVV10": 230.9, "LDA": 244.7, "HSE06-D3(BJ)": 208.4}, "upward_force_left_on_the_upper_layer_eV_per_A_per_cell": {"HSE06-D3(BJ)": -0.079}}, "eclipsed": {"sites": "AbC CbbC", "energy_over_the_first_hollow_meV_per_cell": {"r²SCAN+rVV10": 68.93, "optB86b-vdW": 68.92, "LDA": 59.77, "HSE06-D3(BJ)": 99.92}, "spacing_A": {"r²SCAN+rVV10": 3.701, "rev-vdW-DF2": 3.603, "optB86b-vdW": 3.6, "LDA": 3.527}, "potential's_step_mV": {"r²SCAN+rVV10": 313.8, "rev-vdW-DF2": 373.1, "optB86b-vdW": 372.3, "LDA": 383.8, "HSE06-D3(BJ)": 281.1}, "upward_force_left_on_the_upper_layer_eV_per_A_per_cell": {"HSE06-D3(BJ)": -0.074}}}, "sliding_between_the_hollows": {"change_in_the_step_from_the_first_to_the_second_mV": {"r²SCAN+rVV10": -35.8, "rev-vdW-DF2": -50.7, "optB86b-vdW": -49.2, "LDA": -75.2, "HSE06-D3(BJ)": -24.1}, "half_the_change_in_polarisation_pC_per_m": {"r²SCAN+rVV10": 0.159, "rev-vdW-DF2": 0.224, "optB86b-vdW": 0.218, "LDA": 0.333, "HSE06-D3(BJ)": 0.107}, "methods_agree_on_that_change's_sign": "yes", "methods_agree_on_the_lower_hollow": "yes", "barrier_from_the_lower_hollow_meV_per_cell": {"r²SCAN+rVV10": 18.22, "LDA": 21.82}, "barrier_from_the_lower_hollow_meV_per_A2": {"r²SCAN+rVV10": 1.583, "LDA": 1.952}, "barrier_from_the_higher_hollow_meV_per_cell": {"r²SCAN+rVV10": 8.53, "LDA": 5.45}, "largest_shear_stress_out_of_the_lower_hollow_MPa": {"r²SCAN+rVV10": 327.0, "optB86b-vdW": 338.0, "LDA": 393.0}}, "r²SCAN+rVV10_along_the_long_diagonal": {"shift_from_the_eclipsed_stacking_A": [0.0, 1.052, 2.105, 2.631, 3.157, 3.684, 4.21, 5.262], "energy_meV_per_cell": [68.93, 43.23, 0.0, 8.91, 17.75, 15.35, 9.7, 45.06], "spacing_A": [3.701, 3.443, 3.111, 3.167, 3.231, 3.202, 3.155, 3.457], "potential's_step_mV": [313.8, 286.3, 224.0, 232.6, 230.9, 207.7, 188.2, 276.7]}, "r²SCAN+rVV10_structure_in_the_first_hollow": {"cell_A": [[3.1575, -1.823, 0.0], [3.1575, 1.823, 0.0], [0.0, 0.0, 25.0]], "fractional_positions": {"S": "0.0000 0.0000 0.2862; 0.6667 0.6667 0.4005; 0.0000 0.0000 0.5250", "Hf": "0.3333 0.3333 0.3433", "Ga": "0.6667 0.6667 0.5667; 0.6667 0.6667 0.6641", "Se": "0.0000 0.0000 0.7125"}}, "run_times": ["r²SCAN+rVV10 relaxation in VASP, 8 runs (3 to 4 atoms): 53 to 804 s each on 8 vCPUs (AMD EPYC, Intel Xeon).", "r²SCAN+rVV10 relaxation in VASP, 12 runs (3 to 7 atoms): 103 to 1,611 s each on 16 vCPUs (AMD EPYC, Intel Xeon).", "r²SCAN+rVV10 single point and bands in VASP, 2 runs (7 atoms): 287 to 393 s each on 32 vCPUs (AMD EPYC).", "r²SCAN+rVV10 single points in VASP, 2 runs (7 atoms): 845 to 847 s each on 16 vCPUs (AMD EPYC).", "rev-vdW-DF2 relaxation in VASP, 13 runs (3 to 7 atoms): 38 to 687 s each on 8 vCPUs (AMD EPYC, Intel Xeon).", "rev-vdW-DF2 relaxation in VASP, 5 runs (7 atoms): 268 to 739 s each on 16 vCPUs (AMD EPYC, Intel Xeon).", "rev-vdW-DF2 single point and bands in VASP, 2 runs (7 atoms): 130 to 290 s each on 16 vCPUs (AMD EPYC).", "rev-vdW-DF2 single point and bands with spin–orbit coupling in VASP, 2 runs (7 atoms): 550 to 597 s each on 32 vCPUs (AMD EPYC, Intel Xeon).", "rev-vdW-DF2 single points in VASP, 2 runs (7 atoms): 556 to 835 s each on 8 vCPUs (AMD EPYC).", "optB86b-vdW relaxation in VASP, 13 runs (3 to 7 atoms): 37 to 577 s each on 8 vCPUs (AMD EPYC, Intel Xeon).", "optB86b-vdW relaxation in VASP, 5 runs (7 atoms): 408 to 588 s each on 16 vCPUs (AMD EPYC).", "optB86b-vdW single point and bands in VASP, 2 runs (7 atoms): 181 to 315 s each on 16 vCPUs (AMD EPYC).", "optB86b-vdW single points in VASP, 2 runs (7 atoms): 658 to 730 s each on 8 vCPUs (AMD EPYC).", "LDA relaxation in VASP, 13 runs (3 to 7 atoms): 29 to 324 s each on 8 vCPUs (AMD EPYC, Intel Xeon).", "LDA relaxation in VASP, 5 runs (7 atoms): 288 to 988 s each on 16 vCPUs (AMD EPYC, Intel Xeon).", "LDA single point and bands in VASP, 2 runs (7 atoms): 134 to 226 s each on 16 vCPUs (AMD EPYC).", "LDA single points in VASP, 2 runs (7 atoms): 437 to 452 s each on 8 vCPUs (AMD EPYC).", "HSE06-D3(BJ) single point in VASP, 4 runs (7 atoms): 1,161 to 3,206 s each on 32 vCPUs (AMD EPYC, Intel Xeon).", "r²SCAN+rVV10 single points with spin in VASP, 2 runs (7 atoms): 345 to 645 s each on 16 vCPUs (AMD EPYC, Intel Xeon).", "r²SCAN+rVV10 single points of the layers, together and alone, in VASP, 2 runs (7 atoms): 350 to 1,383 s each on 16 vCPUs (AMD EPYC).", "r²SCAN+rVV10 relaxation in VASP (7 atoms): 492 s on 32 vCPUs (AMD EPYC)."]}